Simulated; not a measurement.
{"formula": "C14H12O8S", "space_group": "P-1", "property": "spin–orbit splittings at the band edges", "method": {"name": "r²SCAN with spin–orbit coupling", "program": "dft", "known_error": "In our tests on 11 semiconductors with no atom heavier than tellurium, r²SCAN's split-off energies were typically 5% under the measured ones (in Carrier and Wei, arXiv:cond-mat/0403409), while its gaps are usually too narrow, and its spin splittings have had only one test against measurement (Sakano et al., arXiv:1205.3005)."}, "notes": ["The bands, and so the gap, were made self-consistent with spin–orbit coupling, with no atom moved.", "The crystal has an inversion, which with time reversal keeps every level twofold, so no band's spins are split.", "Coordinates of k are in the reciprocal axes of the conventional cell.", "The remaining notes are on the crystal's structure and ground state.", "In a crystal of molecules, the gap in r²SCAN+rVV10 was typically 35 to 45% narrower than by G₀W₀ in our tests."], "values": {"r²SCAN_gap_without_the_coupling_eV": 3.51, "r²SCAN_gap_with_the_coupling_eV": 3.51, "valence_top_at": "zone-boundary point k = (0.5, 0, 0)", "conduction_bottom_at": "zone-boundary point k = (0.5, 0, 0)", "valence_spin_splitting_meV": 0, "valence_spin_splitting_coefficient_α_eV_Å": 0, "conduction_spin_splitting_meV": 0, "conduction_spin_splitting_coefficient_α_eV_Å": 0}, "structure": {"cell": {"a": 6.055, "b": 7.097, "c": 15.938, "alpha": 93.94, "beta": 96.92, "gamma": 109.7}, "sites": [["C", "2i", 0.003, 0.1683, 0.1548], ["C", "2i", 0.0097, 0.2577, 0.9881], ["C", "2i", 0.02, 0.3057, 0.8996], ["C", "2i", 0.1315, 0.8165, 0.296], ["C", "2i", 0.1539, 0.7382, 0.3829], ["C", "2i", 0.2062, 0.8204, 0.9817], ["C", "2i", 0.2092, 0.865, 0.8984], ["C", "2i", 0.2098, 0.694, 0.2311], ["C", "2i", 0.2191, 0.2489, 0.1254], ["C", "2i", 0.2229, 0.294, 0.0422], ["C", "2i", 0.4156, 0.7729, 0.412], ["C", "2i", 0.469, 0.726, 0.2612], ["C", "2i", 0.4783, 0.9564, 0.669], ["C", "2i", 0.4976, 0.6504, 0.3483], ["H", "2i", 0, 0.1317, 0.2196], ["H", "2i", 0.0469, 0.1847, 0.7248], ["H", "2i", 0.0832, 0.8123, 0.4297], ["H", "2i", 0.0999, 0.5354, 0.2259], ["H", "2i", 0.3701, 0.8442, 0.0235], ["H", "2i", 0.3758, 0.9258, 0.8743], ["H", "2i", 0.3191, 0.3349, 0.6306], ["H", "2i", 0.3841, 0.2753, 0.1673], ["H", "2i", 0.3899, 0.3557, 0.0185], ["H", "2i", 0.3736, 0.7969, 0.6647], ["H", "2i", 0.4485, 0.7374, 0.4765], ["H", "2i", 0.4566, 0.3432, 0.786], ["O", "2i", 0.0108, 0.5243, 0.3712], ["O", "2i", 0.1998, 0.3946, 0.8717], ["O", "2i", 0.1976, 0.7603, 0.1484], ["O", "2i", 0.2163, 0.375, 0.4791], ["O", "2i", 0.2846, 0.0232, 0.3054], ["O", "2i", 0.3591, 0.4368, 0.3395], ["O", "2i", 0.3953, 0.0612, 0.7281], ["O", "2i", 0.4483, 0.0182, 0.5879], ["S", "2i", 0.1301, 0.3526, 0.3887]], "relaxed_in": "r²SCAN+rVV10", "starting_structure": "a measured one from the Crystallography Open Database"}, "ground_state": {"method": "r²SCAN+rVV10", "program": "dft", "energy_above_hull_meV_per_atom": 282, "magnetic_order": "none"}, "notes_on_the_results": {"notes": ["Without the coupling, neither edge is a threefold level that lies clear of the other bands, so no split-off energy is given.", "The remaining notes are on the crystal's structure and ground state.", "Its volume ends 6% smaller than in the measured structure from which it began. The calculation leaves out thermal and zero-point expansion."]}, "run_times": {"this_property": ["r²SCAN single point, 2 runs (70 atoms): 14 s (16 k-points) and 44 s (60 k-points) on 16 vCPUs (Intel Xeon).", "r²SCAN single point with band energies, 3 runs (70 atoms, 16 k-points): from 17 s (bands at 15 k-points) to 30 s (bands at 68 k-points) on 16 vCPUs (Intel Xeon), summing to 68 s.", "r²SCAN+SOC single point with band energies (70 atoms, 16 k-points, with a search for the band edges over many further k-points): 57 s on 16 vCPUs (Intel Xeon).", "Together these used 49 vCPU-minutes."]}}